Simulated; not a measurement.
{"formula": "K2Sn(BO3)2", "space_group": "R-3m", "property": "electric field gradients and quadrupole couplings", "method": {"name": "r²SCAN", "program": "dft", "known_error": "In our tests on 74 crystals, 83 quadrupole couplings of various elements lay typically 10% from the measured ones, and within 25% four times in five, though small ones can be far off."}, "notes": ["The gradients are for atoms at rest. Vzz is the tensor's principal value of largest size. A coupling is the size of eQVzz/h, for the isotope's tabulated quadrupole moment Q (Stone, IAEA, INDC(NDS)-0833, 2021).", "Spin–orbit coupling is left out, which can move the gradients at and beside Sn. In our tests it moved some heavy elements' by next to nothing, and Bi's in Bi₂Se₃ by over half.", "The remaining notes are on the crystal's structure and ground state.", "The gap in r²SCAN is typically 20 to 30% too narrow, by our tests."], "caution": "Some of these results are doubtful; see the notes after them.", "values": {"sites": {"K": {"Vzz_1e21_V_per_m2": 1.61, "asymmetry": 0.0, "isotope": "39K", "quadrupole_coupling_size_MHz": 2.35, "highest_NQR_line_MHz": 1.17}, "Sn": {"Vzz_1e21_V_per_m2": 2.53, "asymmetry": 0.0}, "B": {"Vzz_1e21_V_per_m2": 2.73, "asymmetry": 0.0, "Vzz_axis": "along c", "isotope": "11B", "quadrupole_coupling_size_MHz": 2.68, "highest_NQR_line_MHz": 1.34}, "O": {"Vzz_1e21_V_per_m2": -9.51, "asymmetry": 0.93, "isotope": "17O", "quadrupole_coupling_size_MHz": 5.89, "highest_NQR_line_MHz": 1.58}}}, "structure": {"cell": {"a": 5.203, "c": 17.606}, "sites": [["K", "6c", 0, 0, 0.2075], ["Sn", "3a", 0, 0, 0], ["B", "6c", 0, 0, 0.4005], ["O", "18h", 0.1528, 0.8472, 0.596]], "relaxed_in": "r²SCAN", "starting_structure": "a calculated one, made by putting other elements into a structure from the Materials Project or the Crystallography Open Database and relaxing it with the learned potential PET-OMat"}, "ground_state": {"method": "r²SCAN", "program": "dft", "energy_above_hull_meV_per_atom": 5, "magnetic_order": "none"}, "notes_on_the_results": {"notes": ["By Löwdin's projections, B's p orbital along the axis of Vzz holds 0.53 electrons, and the two across it 0.64 each on average. These counts move charge from anions to cations, so they compare only between sites with like neighbours, and to about 0.03 electron. In our tests an imbalance of under 0.2 electron followed the gradient poorly.", "Where the asymmetry is near 1, Vzz's sign and axis say little."]}, "run_times": {"this_property": ["r²SCAN single point with electric field gradients (11 atoms, 245 k-points): 9 s on 4 vCPUs (Intel Xeon).", "r²SCAN single point (11 atoms, 245 k-points): 9 s on 4 vCPUs (Intel Xeon).", "Together these used 72 vCPU-seconds."]}}